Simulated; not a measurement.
{"formula": "GeTe2", "space_group": "Ibam", "property": "Bader charges", "method": {"name": "r²SCAN+rVV10, with Bader's analysis of the density", "program": "our DFT code", "known_error": "In our tests on over 100 crystals, our DFT code's and VASP's mean charges of an element differed by 0.01 e in the median, and by about 0.3 e at most, in perchlorates, where our DFT code's match a calculation with all the electrons."}, "notes": ["A Bader charge is not an oxidation state: in a salt it's usually smaller, and in an alloy it also counts how the atoms share the space.", "Our own script averages the atoms' charges, and gives any maximum of the density on a bond between two like atoms of a non-metal or metalloid to those atoms.", "Electrons between the atoms, as in an electride, count as an atom's unless the density has a maximum there.", "The values leave out spin–orbit coupling."], "values": {"mean_charges_e": {"Ge": 0.45, "Te": -0.22}, "mean_basin_volumes_Å3": {"Ge": 19.0, "Te": 42.3}}, "structure": {"cell": {"a": 6.77, "b": 9.313, "c": 6.578}, "sites": [["Ge", "4a", 0, 0, 0.25], ["Te", "8j", 0.2285, 0.1397, 0]], "relaxed_in": "r²SCAN+rVV10", "starting_structure": "a calculated one from the Open Quantum Materials Database"}, "ground_state": {"method": "r²SCAN+rVV10", "program": "our DFT code", "energy_above_hull_meV_per_atom": 61, "magnetic_order": "none"}, "notes_on_the_results": {"notes": ["The remaining notes are on the crystal's structure and ground state.", "Another structure of this formula, one built by analogy with a form of GeSe₂, in space group I-42d, whose strongest bonds, judged by their lengths, form a three-dimensional network, lies 36 meV per atom below the crystal.", "Spin–orbit coupling takes the ground state's density of states at the Fermi level from 0.13 to 0.10 per eV per atom."]}, "run_times": {"this_property": ["Our DFT code, r²SCAN+rVV10 single point with Bader charges (6 atoms, 432 k-points): 29 s on 4 vCPUs (AMD EPYC)."]}}